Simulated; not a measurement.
{"material": "amorphous C₅₅H₃₃Si₁₂ at 2.372 g/cm³", "nominal_atomic_percent": {"C": 55.0, "H": 33.0, "Si": 12.0}, "how_its_cells_were_made": "Learned potentials (NEPs) cooled 6 melts of about 132 atoms (starting temperature 4000 K) at 8.8 to 35 K/ps, at the stated density. Of several coolings of each, the amorphous one of lowest energy was annealed by the learned potential PET-MAD. The amorphous ones were 4 from NEP89. VASP, in r²SCAN+rVV10 without spin, then relaxed each glass's atoms at 0 K. Springs hindered gas molecules from forming while it was hot. The density is an input. So fast a quench leaves far more dangling bonds than a real film has, and the composition may really crystallise or unmix.", "cell": "Number 4 of 4. One cell's values scatter about the glass's.", "atoms_in_the_cell": {"C": 73, "H": 44, "Si": 16}, "structure": {"method": "A learned potential's quench, last relaxed in r²SCAN+rVV10 by our DFT code.", "cubic_cell_side_angstrom": 9.863, "positions_angstrom": {"C": [[3.26, 6.26, 5.98], [4.72, 5.7, 1.52], [2.03, 4.33, 1.58], [7.66, 2.33, 6.84], [8.78, 5.81, 9.25], [2.41, 5.45, 7.06], [0.82, 2.58, 9.36], [3.69, 5.37, 4.78], [4.5, 9.62, 7.26], [6.22, 0.06, 9.14], [9.41, 0.75, 8.33], [1.65, 2.07, 4.74], [0.52, 4.4, 3.8], [4.28, 2.64, 7.67], [2.75, 8.03, 9.1], [8.86, 6.23, 0.75], [2.58, 4.73, 4.27], [4.35, 4.44, 1.76], [0.46, 1.95, 8.06], [3.56, 0.39, 8.31], [3.36, 7.44, 0.46], [2.38, 9.14, 1.9], [0.06, 5.61, 3.0], [1.2, 5.16, 9.22], [8.67, 8.52, 7.29], [2.38, 7.64, 1.58], [9.74, 0.03, 9.64], [5.58, 9.05, 8.14], [5.72, 6.29, 2.45], [5.03, 3.75, 2.84], [6.92, 7.22, 8.98], [5.33, 1.82, 4.22], [7.27, 7.89, 0.26], [1.13, 9.24, 6.9], [9.86, 5.24, 8.53], [2.44, 5.18, 8.48], [2.35, 7.45, 5.3], [6.66, 9.19, 0.58], [1.35, 4.84, 4.98], [4.51, 2.51, 3.4], [9.8, 4.9, 7.07], [5.94, 7.73, 8.08], [2.65, 0.23, 0.68], [9.26, 2.43, 2.72], [7.3, 1.43, 5.67], [9.66, 5.29, 1.53], [3.73, 1.73, 8.69], [1.92, 2.4, 3.24], [0.74, 1.67, 2.47], [4.13, 6.18, 0.26], [0.16, 2.33, 5.11], [9.39, 3.24, 4.03], [3.56, 4.9, 9.48], [6.76, 2.13, 4.42], [5.29, 6.71, 7.32], [7.17, 5.28, 7.47], [9.54, 9.74, 7.09], [4.32, 7.12, 6.52], [1.22, 5.06, 6.34], [2.92, 9.49, 9.27], [1.1, 4.97, 0.84], [4.33, 8.55, 6.13], [1.86, 3.94, 3.07], [3.27, 3.94, 0.86], [3.35, 8.55, 4.98], [5.75, 8.99, 1.83], [3.31, 1.9, 2.8], [7.69, 7.66, 2.61], [1.14, 8.01, 6.01], [7.6, 6.08, 8.6], [6.15, 7.75, 2.67], [5.69, 5.3, 7.41], [8.06, 7.24, 1.21]], "H": [[0.63, 7.21, 6.53], [9.21, 7.75, 7.83], [6.59, 0.64, 5.95], [5.94, 9.84, 2.5], [4.7, 9.09, 1.62], [2.69, 7.09, 2.47], [3.2, 9.27, 2.58], [4.93, 6.54, 9.48], [4.91, 0.6, 6.71], [8.85, 9.68, 0.34], [5.49, 0.8, 9.45], [6.86, 1.7, 1.63], [4.33, 2.25, 6.64], [5.0, 0.84, 4.57], [6.02, 3.5, 2.44], [5.9, 8.03, 3.69], [7.45, 9.8, 1.03], [1.39, 7.29, 1.29], [9.85, 3.19, 9.72], [7.48, 4.22, 7.58], [1.7, 7.72, 9.05], [3.9, 8.28, 4.08], [1.69, 3.19, 9.25], [2.35, 2.6, 5.39], [1.78, 0.15, 6.5], [7.88, 8.84, 7.94], [3.69, 3.56, 7.5], [6.63, 5.79, 2.1], [1.4, 1.61, 7.61], [4.19, 8.09, 0.68], [2.01, 7.0, 4.38], [3.21, 7.7, 8.18], [9.64, 9.04, 1.9], [1.49, 9.02, 7.88], [5.42, 2.82, 7.73], [0.93, 6.27, 2.99], [0.36, 8.93, 9.52], [5.34, 8.68, 5.68], [2.87, 9.51, 4.79], [7.64, 4.35, 2.8], [1.88, 1.01, 4.85], [3.37, 0.87, 3.09], [8.03, 8.69, 2.78], [5.31, 4.76, 6.54]], "Si": [[8.68, 6.71, 3.89], [7.6, 1.41, 8.48], [0.02, 8.53, 4.62], [7.67, 7.97, 5.77], [7.55, 3.86, 4.57], [9.45, 2.97, 6.79], [0.78, 9.63, 2.79], [7.74, 1.3, 2.98], [8.31, 5.53, 6.01], [8.5, 3.75, 1.62], [6.78, 2.89, 0.28], [3.57, 1.97, 0.75], [5.21, 4.26, 8.9], [5.41, 5.18, 4.01], [1.01, 1.21, 0.66], [9.03, 0.7, 5.43]]}}, "density": {"method": "It's an input.", "g_per_cm3": 2.37}, "pressure": {"method": "The static pressure at that density, in r²SCAN+rVV10 by our DFT code.", "known_error": "It was within 1.5 GPa of VASP's in 19 films. It depends on the quench, and isn't a prediction of a deposited film's stress.", "gpa": 8.7}, "thermal_conductivity": {"method": "Calculated by the harmonic theory of Allen and Feldman, in r²SCAN+rVV10 without spin, by our plane-wave PAW DFT code. That relaxed the cell's atoms again at its volume, to 0.003 eV/Å, and found its force constants by perturbation theory, at 500 eV and the k-point (¼, ¼, ¼). They were interpolated to 4×4×4 wavevectors. The long-ranged forces of the Born charges are left out in this cell, where the filled and empty levels at that k-point, which may be a defect's, lie within 0.5 eV, and the levels there are smeared by 0.05 eV. A mode's diffusivity sums its couplings to the others by the heat flux, and we gave that sum's delta function a Gaussian's standard deviation of 2.3 meV, which is four spacings of the lower half of the modes. The modes have Bose–Einstein statistics, and the structure is frozen at every temperature. Anharmonicity, the long free paths of sound waves, any electrons' heat and a film's interfaces are left out.", "known_error": "It failed its check, and can read far too low. For 17 films of silicon nitride, silicon and carbon at room temperature, it gave a median 0.7 of the measured value, and 0.4 to 1.0 for eight in ten. It told them apart no better than one constant does. Hydrogenated silicon came out at a third of the measured value, and a bulk diamond-like carbon at under a tenth. Three carbon films read 0.8 to 1.5 at room temperature, and 0.4 to 0.9 at 100 K.", "cautions": ["Some of these results are doubtful; see the notes after them."], "at_300_k_w_per_m_k": 1.02, "along_x_y_and_z_at_300_k_w_per_m_k": [1.02, 0.857, 1.18], "by_temperature_w_per_m_k": {"100 K": 0.365, "150 K": 0.584, "200 K": 0.763, "250 K": 0.906, "300 K": 1.02, "400 K": 1.18, "500 K": 1.28, "600 K": 1.35}, "notes_on_the_results": {"cautions": ["In this cell, halving or doubling the Gaussian changes the value at 100 K by 14%."]}}, "notes_on_the_results": {"remarks": ["2 of the 6 melts ended with crystallites or stacked layers, and are left out."]}, "run_times": ["r²SCAN+rVV10 relaxation, perturbation theory and Allen–Feldman sums in our DFT code (133 atoms): 527 s on 16 vCPUs (AMD EPYC)."]}